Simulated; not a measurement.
{"what": "the O 1s and Si 2p XPS lines at a defect", "defect": "a dangling bond on O, backed by one Si", "place": "0.7 Å into the amorphous SiO₂ from interface 2, Si(111) under SiO₂", "stack": "SiO₂ on Si(111) (model 2)", "series": ["XPS lines: the dangling bonds of one stack, in a stack of SiO₂ on Si(111) (model 2)"], "model": "The clean cell has 271 atoms and is 11.5 × 13.3 Å in the plane. It repeats 19 Å of Si and 11 Å of amorphous SiO₂, with no vacuum. In the plane the Si has r²SCAN's lattice constant (a = 5.444 Å). The film is one small, fully bonded network of about 2.3 g/cm³, which stands in for the glass. The channel's atoms with one, two and three bonds to O number 7, 0 and 4 at interface 1, and 10, 0 and 1 at interface 2. The cell is one of 48 networks that were annealed by switching bonds under a model of springs, with four H atoms on chosen sorts of site. The learned potential PET-MAD relaxed the lowest, and r²SCAN chose among eight for a low energy, a clean gap, a small field in the channel and a usual density. The cell was aged until 47 anneals and pushes with PET-MAD proposed nothing that r²SCAN put 0.01 eV lower. r²SCAN then relaxed its atoms and its period. A real interface has many local structures, and this is only one.", "method": "XPS binding energies by ΔSCF in VASP 6.6.1, with plane waves to 420 eV and PAW potentials, in the screened hybrid HSE06, the meta-GGA r²SCAN and the GGA PBEsol, each self-consistent. A binding energy is the total energy with one core electron taken from one atom, less the ground state's, with the atoms held. The valence electrons relax about the hole. The hole is spherical and has no spin, and the other core electrons are frozen, so there are no multiplets, spin–orbit splittings, satellites or widths. The structures were relaxed beforehand in our DFT code's HSE06. The runs have the one k-point (¼, ¼, ¼). The electron leaves the cell, and the hole's periodic images are removed by this study's own solution of Komsa and Pasquarello's model, with the layers' calculated optical permittivities. That leaves a lone hole at its nearest interface, with the thick layer on each side going on for ever, and with any layer of under 8.5 Å between them as it is. No layer has free carriers. The defect has the lowest form that a search found near its site, from starts that were built by rule or proposed by learned potentials. It's named as it was built, and its bonds show what it became. Only a few of the added and near atoms have a hole. Most near ones were picked for a bond to an added atom or for the largest change of their potential in our DFT code, so they aren't typical. Each charge has the spin that a search for lower electronic states found in our DFT code, and keeps it with the hole. Of the charges that stayed at the defect, those given are up to three that HSE06 has lowest as the Fermi level crosses the gap of Si, with the one at its top, and the neutral one of a bare O vacancy. None under −4 was tried, and those over +4 only for some impurities and added protons. The defect's own images are removed by that model too, with static permittivities, and its cell is lined up with the clean stack at the far atoms. The PAW files are H, O and Si_GW. VASP's warning from BRMIX comes once, as a charged cell's run starts from neutral atoms' densities, and is harmless there. Where mixing didn't settle, a run went on by direct minimisation, and any error from FEXCP is that first try's.", "known_errors": "Against measurements, this study's HSE06 values (r²SCAN's at metals) were off on average by 0.32 eV (28.4%) in 55 shifts of atoms at interfaces or defects (with the right sign in 50 of the 51 of 0.3 eV or more), 0.33 eV (12.1%) in 16 shifts between layers (with the right sign in 16 of the 16 of 0.3 eV or more) and 0.42 eV (42% of a typical shift of 1 eV) in 38 lines counted from another element's or from a metal's Fermi level. Our marks are 25% with nine right signs in ten for each of the first two groups, and 0.5 eV for the third. By those, the first misses. Without GeO₂'s values, whose miss led us to change Ge's PAW file, the first group was 0.29 eV (26.6%) off, and the first misses. 49 more measured values have no calculated one. A measured peak's assignment to a bonding is itself often inferred, and some were measured on another shell, as Ga's and Ge's 3d. Of the shifts in the first two groups, O's 12 were 0.50 eV (32.1%) off; Si's 36 were 0.20 eV (10.8%) off. As a test of the frozen core, HSE06's shifts between gas molecules were set against all-electron ΔSCF in PySCF: O 1s was, on average over 15 shifts, 0.02 eV (1%) off; Si 2p was, on average over 5 shifts, 0.26 eV (12%) too large. In r²SCAN, a cell of twice the area moved six shifts in three clean stacks by up to 0.04 eV (4% of a shift of 1 eV), and a 4 × 4 mesh of k-points by up to 0.01. A shift between two layers includes this model's interface dipole. Its error can only be judged from the band offsets, which have the functional's own error too. In our DFT code's HSE06 its barrier for holes from Si into amorphous SiO₂, as a mean over its interfaces, is 0.78 eV (17%) under the median of 4 laboratories' measurements. Over this study's defects the size checks average 0.02, 0.03 and 0.07 eV at charges 0, ±1 and ±2 (about 9, 3 and 6% of the initial-state changes), though far-reaching forms have none. At ±3 and ±4, where few have one, the correction for the defect's images averages 0.4 eV (25%). No higher charge has one, so those are the least sure. ", "notes": ["With the defect in charge 0, in a cell of twice the area, where it may have relaxed to another form, the potential at these atoms differs by up to 0.32 eV in our DFT code's HSE06.", "An unpaired electron splits the lines of the atoms that it lies on, and the values are of the mean.", "No value is given where it wasn't run, as r²SCAN's hole had drawn electrons into an empty level. That is so in HSE06 for O149 in charge 0.", "No value is given where the hole pulls an empty level under the filled ones, and draws electrons into it, which sudden photoemission need not do. That is so in r²SCAN and PBEsol for O149 in charge 0, and in HSE06, r²SCAN and PBEsol for Si6 in charge 0."], "conventions": "A shift is positive where the binding energy is higher, and counts from a layer's mean line in the clean stack: O 1s from that of the amorphous SiO₂ and Si 2p from that of the Si. A mean line is that of the layer's regular inner atoms, with their mean initial state and the mean screening of up to three of them. A shift's initial-state part is that of the core's Kohn–Sham level in the ground state, and its final-state part is the rest, which comes from how the hole is screened. Each binding energy is calculated as a difference from the same line in a gas, and put on an absolute scale by the measured O 1s at 539.9 eV in H₂O (as given in Huang, J. Chem. Theory Comput., 20, 7990, 2024) and Si 2p at 107.3 eV in SiH₄ (as given in Ozaki, arXiv:1607.05544, 2016). A shift uses no measured value. The valence edge of Si is its bulk's, at the layer's middle in the clean stack, in each functional's own bands, and a crystal's includes spin–orbit coupling. Its distance from this cell's last filled level is our DFT code's, with r²SCAN's for PBEsol. A measurement from the Fermi level is higher by that level's height over the edge. An IAO charge is an atom's charge in our DFT code's intrinsic atomic orbitals, in HSE06, without the hole. Atoms keep their numbers in the clean stack. A depth counts from the plane that divides two layers, which an interface's own atoms can lie on either side of. Both interfaces are Si(111) under SiO₂. Added atoms follow the last. A change is an atom's binding energy with the defect, less its own in the clean stack. Places in Å count from the defect's centre, with z across the layers. A size check is what a cell of twice the area, relaxed again, would add to a line's initial-state part, going by the potential at that atom in our DFT code's HSE06. The values don't include it.", "mean_lines_of_the_clean_stack": [{"line": "Si 2p", "layer": "Si", "inner_atoms": 96, "of_which_a_hole_counts_in_the_mean": 1, "shift_eV": "the zero", "Si 2p binding energy from the valence edge of Si, eV": {"HSE06": 99.16, "r²SCAN": 99.3, "PBEsol": 99.62}, "standard_deviation_of_their_initial_state_shifts_in_PBEsol_eV": 0.06, "slope_of_the_layer's_initial_state_shifts_along_z_in_PBEsol_eV_per_nm": 0.0, "part of the line that is screening by the other layers, in the continuum model, eV": 0.02}, {"line": "Si 2p", "layer": "amorphous SiO₂", "inner_atoms": 18, "of_which_a_hole_counts_in_the_mean": 3, "shift_eV": {"HSE06": 4.01, "r²SCAN": 4.13, "PBEsol": 3.75}, "Si 2p binding energy from the valence edge of Si, eV": {"HSE06": 103.17, "r²SCAN": 103.43, "PBEsol": 103.37}, "standard_deviation_of_their_initial_state_shifts_in_PBEsol_eV": 0.16, "slope_of_the_layer's_initial_state_shifts_along_z_in_PBEsol_eV_per_nm": -0.19, "part of the line that is screening by the other layers, in the continuum model, eV": -0.22}, {"line": "O 1s", "layer": "amorphous SiO₂", "inner_atoms": 33, "of_which_a_hole_counts_in_the_mean": 3, "shift_eV": "the zero", "O 1s binding energy from the valence edge of Si, eV": {"HSE06": 532.17, "r²SCAN": 532.49, "PBEsol": 532.66}, "standard_deviation_of_their_initial_state_shifts_in_PBEsol_eV": 0.12, "slope_of_the_layer's_initial_state_shifts_along_z_in_PBEsol_eV_per_nm": -0.19, "part of the line that is screening by the other layers, in the continuum model, eV": -0.23}], "the_same_atoms_in_the_clean_stack": [{"atom": "O149", "place": "0.7 Å into the amorphous SiO₂ from interface 2", "bonds_angstrom": {"H150": 0.963, "Si6": 1.647}, "bond_angles_degrees": [116], "iao_charge": -0.83, "O 1s shift, eV": {"HSE06": -1.06, "r²SCAN": -1.08, "PBEsol": -1.12}, "parts_of_PBEsol's_shift_eV": {"initial_state": -0.31, "final_state": -0.81}}, {"atom": "Si6", "place": "0.9 Å into the Si from interface 2", "bonds_angstrom": {"O149": 1.647, "Si13": 2.342, "Si21": 2.362, "Si14": 2.371}, "iao_charge": 0.61, "Si 2p shift, eV": {"HSE06": 0.67, "r²SCAN": 0.68, "PBEsol": 0.58}, "parts_of_PBEsol's_shift_eV": {"initial_state": 0.21, "final_state": 0.37}}], "with_the_defect": [{"charge": "0", "net_spin_moment_mu_B": 1, "hirshfeld_spins_in_dft's_HSE06": {"Si13": 0.15, "O149": 0.28}, "Fermi levels at which our DFT code's HSE06 has it lowest of the charges that stayed at the defect, in eV over the valence edge of Si where that layer comes nearest, in a gap of 1.13 eV": [0.0, 0.25], "place": "0.7 Å into the amorphous SiO₂ from interface 2", "atoms_with_a_hole": [{"atom": "O149", "which": "0.0 Å from the defect's centre", "place": "0.7 Å into the amorphous SiO₂ from interface 2", "bonds_angstrom": {"Si6": 1.558}, "iao_charge": -0.82, "size_check_eV": 0.32}, {"atom": "Si6", "which": "1.6 Å from the defect's centre", "place": "0.8 Å into the Si from interface 2", "bonds_angstrom": {"O149": 1.558, "Si14": 2.39, "Si21": 2.395, "Si13": 2.438}, "iao_charge": 0.7, "size_check_eV": 0.12}], "near_atoms_angstrom": {"O149": [0.0, 0.0, 0.0], "Si6": [-0.21, 0.18, 1.53], "O248": [-1.29, 2.5, -1.24], "Si13": [1.78, -0.94, 2.4], "O243": [1.2, -3.05, 0.0], "Si21": [-0.13, 2.42, 2.36], "Si14": [-2.07, -0.91, 2.56], "O224": [-0.39, 0.88, -3.28], "O261": [1.26, -2.05, -2.44], "Si184": [-0.45, 2.35, -2.59], "Si177": [0.71, -3.24, -1.52], "O218": [-2.38, -2.96, 0.26], "Si4": [1.55, -3.13, 1.59], "O247": [1.0, 2.95, -2.24], "O227": [-0.89, -3.3, -1.76], "O211": [3.89, -0.13, -0.1], "H146": [-3.9, 0.11, 0.23]}, "PBEsol's initial-state changes of the near atoms' lines, with no hole, eV": {"O149 1s": -1.86, "Si6 2p": -0.75, "O248 1s": -0.63, "Si13 2p": 0.08, "O243 1s": -0.07, "Si21 2p": -0.01, "Si14 2p": -0.05, "O224 1s": -0.35, "O261 1s": -0.17, "Si184 2p": -0.34, "Si177 2p": -0.1, "O218 1s": -0.06, "Si4 2p": 0.03, "O247 1s": -0.3, "O227 1s": -0.1, "O211 1s": -0.05}}, {"charge": "−1", "net_spin_moment_mu_B": 0, "Fermi levels at which our DFT code's HSE06 has it lowest of the charges that stayed at the defect, in eV over the valence edge of Si where that layer comes nearest, in a gap of 1.13 eV": [0.25, 1.13], "place": "0.8 Å into the amorphous SiO₂ from interface 2", "atoms_with_a_hole": [{"atom": "O149", "which": "0.0 Å from the defect's centre", "place": "0.8 Å into the amorphous SiO₂ from interface 2", "bonds_angstrom": {"Si6": 1.549}, "iao_charge": -0.96, "O 1s shift, eV": {"HSE06": -5.48, "r²SCAN": -5.38, "PBEsol": -5.15}, "parts_of_PBEsol's_shift_eV": {"initial_state": -3.08, "final_state": -2.07}, "change_eV": {"HSE06": -4.41, "r²SCAN": -4.3, "PBEsol": -4.03}, "parts_of_PBEsol's_change_eV": {"initial_state": -2.77, "final_state": -1.26}, "size_check_eV": 0.0}, {"atom": "Si6", "which": "1.5 Å from the defect's centre", "place": "0.7 Å into the Si from interface 2", "bonds_angstrom": {"O149": 1.549, "Si13": 2.361, "Si21": 2.392, "Si14": 2.407}, "iao_charge": 0.73, "Si 2p shift, eV": {"HSE06": -0.82, "r²SCAN": -0.77, "PBEsol": -0.77}, "parts_of_PBEsol's_shift_eV": {"initial_state": -1.23, "final_state": 0.46}, "change_eV": {"HSE06": -1.49, "r²SCAN": -1.46, "PBEsol": -1.35}, "parts_of_PBEsol's_change_eV": {"initial_state": -1.44, "final_state": 0.09}, "size_check_eV": 0.0}], "near_atoms_angstrom": {"O149": [0.0, 0.0, 0.0], "Si6": [0.0, 0.12, 1.54], "O248": [-1.16, 2.49, -1.12], "Si13": [1.88, -0.95, 2.49], "O224": [-0.25, 0.84, -3.17], "Si14": [-1.88, -0.91, 2.65], "Si21": [-0.01, 2.34, 2.44], "Si184": [-0.31, 2.29, -2.46], "O243": [1.37, -3.1, 0.12], "O261": [1.43, -2.09, -2.32], "Si177": [0.86, -3.27, -1.38], "O218": [-2.24, -3.0, 0.39], "O247": [1.15, 2.9, -2.12], "H146": [-3.76, 0.07, 0.35], "O227": [-0.74, -3.32, -1.63], "Si4": [1.74, -3.15, 1.72], "O211": [4.05, -0.17, 0.02]}, "PBEsol's initial-state changes of the near atoms' lines, with no hole, eV": {"O149 1s": -2.77, "Si6 2p": -1.44, "O248 1s": -0.94, "Si13 2p": -0.56, "O224 1s": -0.58, "Si14 2p": -0.5, "Si21 2p": -0.52, "Si184 2p": -0.54, "O243 1s": -0.39, "O261 1s": -0.39, "Si177 2p": -0.34, "O218 1s": -0.36, "O247 1s": -0.51, "O227 1s": -0.36, "Si4 2p": -0.37, "O211 1s": -0.33}}], "agreement_of_the_functionals_on_the_changes": {"margin": 0.1, "all methods": {"on_each_atom's_sign": {"agree": 2, "disagree": 0}, "on_each_pair's_order": {"agree": 1, "disagree": 0}}, "r²SCAN against HSE06": {"on_each_atom's_sign": {"agree": 2, "disagree": 0}, "on_each_pair's_order": {"agree": 1, "disagree": 0}, "mean_difference": 0.07, "mean_absolute_difference_as_percent_of_the_mean_size": 2.4, "mean_absolute_difference_in_changes_between_atoms_as_percent_of_their_mean_size": 2.7}, "PBEsol against HSE06": {"on_each_atom's_sign": {"agree": 2, "disagree": 0}, "on_each_pair's_order": {"agree": 1, "disagree": 0}, "mean_difference": 0.26, "mean_absolute_difference_as_percent_of_the_mean_size": 8.8, "mean_absolute_difference_in_changes_between_atoms_as_percent_of_their_mean_size": 8.2}}, "median minutes for one hole on 32 CPUs, with each functional starting from the last one's orbitals": {"PBEsol": 4.6, "r²SCAN": 5.5, "HSE06": 25.3}, "run_times": ["single points of the ground state in VASP, in PBEsol, then r²SCAN, then HSE06, 3 runs (270 to 271 atoms): 2,353 to 4,238 s each on 32 vCPUs (AMD EPYC, Intel Xeon).", "single points with a core hole in VASP, in PBEsol, then r²SCAN, then HSE06, 12 runs (270 to 271 atoms): 1,456 to 3,896 s each on 32 vCPUs (AMD EPYC, Intel Xeon).", "single points with a core hole in VASP, in PBEsol, then r²SCAN (270 atoms): 1,069 s on 32 vCPUs (AMD EPYC)."]}